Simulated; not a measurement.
{"formula": "CaInBi", "space_group": "Pnma", "property": "band gap", "method": {"name": "HSE06, without phonons or spin–orbit coupling, but for the values that name the coupling", "program": "dft", "known_error": "In our tests HSE06 closed several narrow gaps, of up to 0.3 eV, and an optical one of 0.75 eV. A zero can also be false where the real crystal has a lower symmetry."}, "structure": {"cell": {"a": 8.963, "b": 4.462, "c": 9.239}, "sites": [["Ca", "4c", 0.0803, 0.25, 0.1836], ["In", "4c", 0.1039, 0.25, 0.5373], ["Bi", "4c", 0.196, 0.25, 0.8449]], "relaxed_in": "r²SCAN+rVV10", "starting_structure": "a calculated one from the Alexandria database"}, "values": {"band_gap_eV": 0.0, "band_gap_with_spin_orbit_eV": 0.0}, "ground_state": {"method": "r²SCAN+rVV10", "program": "dft", "energy_above_hull_meV_per_atom": 66, "band_gap_eV": 0.0, "band_gap_with_spin_orbit_eV": 0.0, "magnetic_order": "none"}, "notes_on_the_results": {"notes": ["When HSE06 is made self-consistent with spin–orbit coupling, there is still no gap.", "The remaining notes are on the crystal's structure and ground state.", "The crystal lies 66 meV per atom above another structure of this formula, one built by analogy with a form of CaInSb, in space group Cmcm."]}, "run_times": {"this_property": ["HSE06 single point with band energies (12 atoms, 54 k-points, bands at 9 k-points): 54 s on 16 vCPUs (Intel Xeon).", "r²SCAN+SOC single point with band energies (12 atoms, 72 k-points, with a search for the band edges over many further k-points): 42 s on 16 vCPUs (Intel Xeon).", "HSE06+SOC single point with band energies (12 atoms, 54 k-points, bands at 5 k-points): 9.3 min on 16 vCPUs (Intel Xeon).", "r²SCAN single point (12 atoms, 24 k-points): 11 s on 4 vCPUs (Intel Xeon).", "r²SCAN single point (12 atoms, 270 k-points): 13 s on 16 vCPUs (Intel Xeon).", "r²SCAN single point with band energies (12 atoms, 126 k-points, bands at 138 k-points): 19 s on 16 vCPUs (Intel Xeon).", "Together these used 3.1 vCPU-hours."]}}